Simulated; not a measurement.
{"formula": "K6Yb3P5S20", "space_group": "C2/c", "property": "cell", "units": {"volume": "Å³ per atom", "a": "Å", "b": "Å", "c": "Å", "β": "degrees"}, "notes": ["A calculated cell leaves out zero-point and thermal expansion, unless its method names them.", "The starting structure is a measured one from the Crystallography Open Database, with 136 atoms in the primitive cell.", "Each ground state has the lowest of a few collinear magnetic orders, which needn't be the real crystal's.", "A method without structure_from relaxed the crystal itself. Its time sums all of its runs on this crystal, with any search of magnetic orders. A method with structure_from starts from that ground state, whose runs its time leaves out, and so does one with relaxed_again_from, which then relaxes the crystal by its own method. Runs on elements and free atoms, which many crystals share, are mostly left out too. Machines differ, so like runs' times can differ severalfold. K-points are counted before symmetry."], "notes_on_several_methods": [{"methods": ["LDA", "BLYP", "PBE", "PBEsol", "revPBE", "RPBE", "PBE+D3", "revPBE+D3", "r²SCAN+D4"], "note": "The ground state's runs didn't search the filling of the open d or f shell, so a state of lower energy, perhaps with a gap, may have been missed."}], "calculated": {"the local density approximation": [{"method": "LDA", "program": "our DFT code", "values": {"volume": 25.96, "a": 26.412, "b": 12.279, "c": 24.624, "β": 117.84}, "magnetic_order": "ferromagnetic, undecided", "vCPU_hours": 6290, "longest_run": "Our DFT code, LDA single point (136 atoms, 12 k-points, spin-polarised, light settings): 16 h on 32 vCPUs (Intel Xeon)"}], "GGAs": [{"method": "BLYP", "program": "our DFT code", "values": {"volume": 31.91, "a": 28.297, "b": 13.205, "c": 26.458, "β": 118.59}, "magnetic_order": "ferromagnetic, undecided", "vCPU_hours": 6301, "longest_run": "Our DFT code, BLYP relaxation (136 atoms, 12 k-points, spin-polarised, 11 steps): 10 h on 32 vCPUs (AMD EPYC)"}, {"method": "PBE", "program": "our DFT code", "values": {"volume": 29.8, "a": 27.718, "b": 12.871, "c": 25.78, "β": 118.22}, "magnetic_order": "ferromagnetic, undecided", "vCPU_hours": 6198, "longest_run": "Our DFT code, PBE relaxation (136 atoms, 12 k-points, spin-polarised, 10 steps): 8.8 h on 32 vCPUs (AMD EPYC)"}, {"method": "PBEsol", "program": "our DFT code", "notes": ["PBEsol puts Yb's filled 4f levels too high, which narrows the gap of a compound of divalent Yb or closes it, and its volume can be 10% too small."], "values": {"volume": 27.81, "a": 27.111, "b": 12.559, "c": 25.168, "β": 118.02}, "magnetic_order": "ferromagnetic, undecided", "vCPU_hours": 6710, "longest_run": "Our DFT code, PBEsol relaxation (136 atoms, 12 k-points, spin-polarised, 8 steps): 18 h on 32 vCPUs (Intel Xeon)"}, {"method": "revPBE", "program": "our DFT code", "values": {"volume": 31.7, "a": 28.308, "b": 13.149, "c": 26.277, "β": 118.16}, "magnetic_order": "ferromagnetic, undecided", "vCPU_hours": 7124, "longest_run": "Our DFT code, revPBE relaxation (136 atoms, 12 k-points, spin-polarised, 11 steps): 9.8 h on 32 vCPUs (AMD EPYC)"}, {"method": "RPBE", "program": "our DFT code", "values": {"volume": 32.06, "a": 28.394, "b": 13.208, "c": 26.388, "β": 118.21}, "magnetic_order": "ferromagnetic, undecided", "vCPU_hours": 6713, "longest_run": "Our DFT code, RPBE relaxation (136 atoms, 12 k-points, spin-polarised, 10 steps): 9.7 h on 32 vCPUs (AMD EPYC)"}], "GGAs with dispersion forces": [{"method": "PBE+D3", "program": "our DFT code", "values": {"volume": 27.35, "a": 26.896, "b": 12.464, "c": 25.012, "β": 117.49}, "magnetic_order": "ferromagnetic, undecided", "vCPU_hours": 6919, "longest_run": "Our DFT code, PBE+D3 single point, with its SCF unconverged (136 atoms, 30 k-points, spin-polarised): 10 h on 32 vCPUs (Intel Xeon)"}, {"method": "revPBE+D3", "program": "our DFT code", "caution": "Some of these results are doubtful; see the notes after them.", "values": {"volume": 26.87, "a": 26.813, "b": 12.334, "c": 24.783, "β": 116.91}, "magnetic_order": "ferromagnetic, undecided", "vCPU_hours": 7703, "longest_run": "Our DFT code, revPBE+D3 relaxation (136 atoms, 12 k-points, spin-polarised, 12 steps): 15 h on 32 vCPUs (Intel Xeon)", "notes_on_the_results": {"notes": ["Its relaxation moved far from the starting structure, so its bonding may differ from the real crystal's."]}}], "meta-GGAs": [{"method": "r²SCAN+D3", "program": "our DFT code", "values": {"volume": 27.52, "a": 26.954, "b": 12.526, "c": 25.12, "β": 118.03}, "magnetic_order": "ferrimagnetic, undecided", "vCPU_hours": 5063, "longest_run": "Our DFT code, r²SCAN+D3 single point (136 atoms, 12 k-points, spin-polarised): 17 h on 32 vCPUs (Intel Xeon)"}, {"method": "r²SCAN+D4", "program": "our DFT code", "values": {"volume": 27.9, "a": 27.134, "b": 12.579, "c": 25.234, "β": 118.23}, "magnetic_order": "ferromagnetic, undecided", "vCPU_hours": 10310, "longest_run": "Our DFT code, r²SCAN+D4 relaxation (136 atoms, 12 k-points, spin-polarised, 22 steps): 19 h on 32 vCPUs (AMD EPYC)"}, {"method": "r²SCAN+rVV10", "program": "our DFT code", "values": {"volume": 27.61, "a": 26.977, "b": 12.537, "c": 25.183, "β": 118.15}, "magnetic_order": "ferrimagnetic, undecided", "vCPU_hours": 5731, "longest_run": "Our DFT code, r²SCAN+rVV10 single point (136 atoms, 12 k-points, spin-polarised): 20 h on 32 vCPUs (Intel Xeon)"}]}, "without_a_value": [{"methods": ["r²SCAN in our DFT code", "AM05 in VASP", "BEEF-vdW in VASP", "vdW-DF2 in VASP", "rev-vdW-DF2 in VASP", "optB86b-vdW in VASP", "optB88-vdW in VASP", "vdW-DF-cx in VASP", "vdW-DF3-opt2 in VASP", "rVV10 in VASP", "LAK in VASP", "PBEsol in VASP", "r²SCAN in VASP", "r²SCAN in ABINIT", "PBE in VASP", "SCAN in VASP", "revTPSS in VASP", "MS2 in VASP", "r²SCAN-L in VASP"], "why": "It gave no result. It was stopped before it finished."}, {"methods": ["HSE06 in our DFT code", "HSE06+D3 in our DFT code", "HSEsol in our DFT code", "PBE0 in our DFT code", "B3LYP in our DFT code", "r²SCAN0 in our DFT code"], "why": "It gave no result. For this cell, the hybrid's levels need more than 48 GiB of memory, and no run with more gave a result here."}, {"methods": ["r²SCANh in our DFT code"], "why": "It gave no result. The electrons did not reach self-consistency."}, {"methods": ["OFR2 in VASP"], "why": "Our set-up doesn't run it."}]}